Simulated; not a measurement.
{"formula": "Hf3VTe8", "space_group": "R-3m", "property": "magnetocrystalline anisotropy and orbital moments", "method": {"name": "r²SCAN with spin–orbit coupling, in the projected form, by second variation, summed by tetrahedra", "program": "dft", "known_error": "On 20 ferromagnetic metals in our tests, given their measured structures and orders, it had the measured easy direction for 16 and the anisotropy constant within a factor of two for 10, but another order can reverse its sign. r²SCAN has no unique form for spins that can tilt. On 60 random magnets with small cells, in the DFT code but with smearing, older PAW data and coarser k-meshes, the spin–orbit part in its multicollinear form, which we trust less, differed from the projected form's by a median of 21%, and had the other sign for 6. In the projected form, second variation came within 10% of self-consistent runs for 56 of the 58 of those that had both."}, "notes": ["With so heavy an element, second variation can be a third off a self-consistent result.", "The anisotropy is for 0 K, and includes the dipolar energy. We haven't tested the orbital moments against measurements.", "An element's sites are numbered as they come in the structure.", "The remaining notes are on the crystal's structure and ground state.", "r²SCAN+rVV10 can give a metal moments that are too large, or that the real one lacks, and can choose the wrong order."], "caution": "Some of these results are doubtful; see the notes after them.", "structure": {"cell": {"a": 7.766, "c": 21.033}, "sites": [["Hf", "9d", 0.5, 0, 0.5], ["V", "3b", 0, 0, 0.5], ["Te", "6c", 0, 0, 0.2521], ["Te", "18h", 0.1623, 0.8377, 0.5828]], "relaxed_in": "r²SCAN+rVV10", "starting_structure": "a calculated one from the Alexandria database"}, "values": {"anisotropy_constant_MJ_per_m3": 0.23, "anisotropy_energy_meV_per_magnetic_atom": 0.53, "easy_axis": "[1 −1 0.20]", "hard_axis": "[1 −1 −2]", "direction_is_clear_of_the_k_point_error": false, "spin_magnetisation_T": 0.05, "orbital_moments_μB": {"spins along [1 −1 0.20]": {"V": -0.025, "Te2": 0.008}, "spins along [110]": {"V": -0.011, "Te2": 0.01}}}, "ground_state": {"method": "r²SCAN+rVV10", "program": "dft", "energy_above_hull_meV_per_atom": 52, "magnetic_order": "ferromagnetic", "kind_of_order_is_decided_in_this_method": false}, "notes_on_the_results": {"notes": ["Spin–orbit coupling is added to the collinear state by second variation. In r²SCAN the spin moments within atomic spheres are V 1.90, Te2 −0.05 μB.", "The easiest direction comes out as [1 −1 0.20]. Spins along [110] cost 0.53 meV per magnetic atom more, and along [1 −1 −2], the hardest, 3.07. The barrier between the first two is K = 0.232 MJ/m³, to within about 0.179 from the k-points and how they are summed. K is too near its error, so which direction is easier isn't settled.", "In meV per magnetic atom, the energy along [110] less that along [1 −1 0.20] is made of −0.29 from spin–orbit coupling in second variation with smearing, +0.82 from removing the smearing and +0.00 from the dipolar fields between the atoms (without a sample's shape). Half the change in each element's spin–orbit energy is Hf −0.05, V +0.08, Te −0.12. That splits what two elements cause together equally between them, and would add up to the first part if second order were exact. Here the shares add up to −0.09, which is far from it, so they are at best a rough guide to which element causes the anisotropy.", "Orbital moments are means over a site's atoms, projected on orthogonalised (Löwdin) atomic orbitals, in second variation, and positive where parallel to the atom's spin.", "The anisotropy field 2|K|/M would be 11.0 T and the hardness 10.16, but no field, magnetic hardness or energy product is given as a value, since K's sign isn't settled.", "The dipolar part is summed over the spin density of the run without spin–orbit coupling. It leaves out each atom's field on itself, taking an atom to be all the points that lie nearest to it.", "In its projected form, r²SCAN sees the spin density only along the direction that is being tested, so a tilt of the spins away from that direction has no exchange field.", "By the DFT code's own check, the state without spin–orbit coupling may be unstable. No lower one was sought, and it could have another anisotropy.", "The finest k-mesh has 3,375 points. The directions' energies are summed on it by tetrahedra, which have no smearing but converge more slowly with the k-mesh. The density, the spin and orbital moments and the elements' shares have a Gaussian smearing of 0.1 eV. The PAW data and the cutoff, of 429 eV, are the defaults of the DFT code.", "The remaining notes are on the crystal's structure and ground state.", "The crystal's relaxation began in space group C2/m with 12 atoms in the primitive cell, and ended within 0.03 Å of the higher symmetry of space group R-3m.", "The magnetic order is undecided, since the lowest states are too close to rank with confidence."]}, "run_times": {"this_property": ["r²SCAN single point (12 atoms, 5×5×5 k-mesh, spin-polarised): 52 s on 8 vCPUs (Intel Xeon).", "NumPy and SciPy, dipolar sum over the spin density: 5 s on 8 vCPUs (Intel Xeon).", "r²SCAN single point with force-theorem magnetic anisotropy, continued from the converged state, 2 runs (12 atoms, 5×5×5 k-mesh, spin-polarised): 4.5 min (10×10×10 k-mesh for the non-self-consistent bands) and 11 min (15×15×15 k-mesh for the non-self-consistent bands) on 8 vCPUs (Intel Xeon).", "Together these used 2.2 vCPU-hours."]}}